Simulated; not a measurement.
{"formula": "CeHBrCl", "space_group": "P-6m2", "property": "relaxed structure and formation energy", "method": {"name": "r²SCAN+rVV10", "program": "dft", "known_error": "On layered crystals in our tests, it missed measured formation enthalpies by 0.08 eV per atom and volumes by 1.9% on average. Its competing phases and elements may have used any of our builds. Put on one zero, their energies agreed within 0.13 meV per atom in nine of ten, but about one magnetic run in fifty ended in another state."}, "notes": ["A learned potential took the relaxation's first steps, and DFT finished it. No distortion of lower symmetry was looked for, except any that an order of spins or orbitals brings, so the crystal may be unstable against one.", "The hull is built from a list of measured and predicted phases of these elements, in the same method. Most of those were relaxed by a learned potential and then loosely by DFT, which in a few left the potential's cell as it was.", "The formation energy leaves out zero-point energy, which matters with so much hydrogen.", "A label such as Ce1 counts that element's sites, in the structure's order.", "The formation energy is relative to fcc Ce, H₂ molecules, solid Br₂ and Cl₂ molecules.", "Our list of phases has no other structure of this formula, so none was compared.", "r²SCAN leaves the 4f electron of trivalent Ce at the Fermi level, which can make an insulator a metal. A partly filled 4f shell has several states in r²SCAN, and a calculation can end in one that is up to 0.1 eV per atom above the lowest.", "Its gap is called direct or indirect in the zone of the magnetic cell, which is 4 times as large as the crystal's primitive cell and folds its bands.", "Beside the open 4f shell of trivalent Ce, Eu or Yb, the gap in r²SCAN+rVV10 usually opens at the 4f levels, and was 4 to 8 times too narrow in our tests on five oxides.", "r²SCAN+rVV10 can choose the wrong magnetic order, or give one to a crystal that really has none.", "The moment on Ce is the spin alone, without the orbital moment, which opposes the spin and is usually larger."], "caution": "Some of these results are doubtful; see the notes after them.", "structure": {"cell": {"a": 4.001, "c": 13.405}, "sites": [["Ce", "1a", 0, 0, 0], ["Ce", "1b", 0, 0, 0.5], ["H", "1c", "1/3", "2/3", 0], ["H", "1f", "2/3", "1/3", 0.5], ["Br", "2h", "1/3", "2/3", 0.3542], ["Cl", "2i", "2/3", "1/3", 0.1312]], "relaxed_in": "r²SCAN+rVV10", "before_relaxation": {"source": "a calculated one from the Open Quantum Materials Database", "space_group": "P-6m2", "cell": {"a": 4.058, "c": 13.895}, "sites": [["Ce", "1a", 0, 0, 0], ["Ce", "1b", 0, 0, 0.5], ["H", "1c", "1/3", "2/3", 0], ["H", "1f", "2/3", "1/3", 0.5], ["Br", "2h", "1/3", "2/3", 0.3578], ["Cl", "2i", "2/3", "1/3", 0.1279]]}}, "values": {"formation_energy_eV_per_atom": -1.908, "energy_above_hull_meV_per_atom": 1, "cohesive_energy_eV_per_atom": 4.28, "band_gap_eV": 0.8, "gap_is_direct": true, "least_direct_gap_eV": 0.8, "density_g_per_cm3": 4.58, "volume_Å3_per_atom": 23.23, "magnetic_order": "antiferromagnetic", "kind_of_order_is_decided_in_this_method": true, "net_moment_μB_per_formula_unit": 0.0, "dimensions_of_bonding": 2, "is_polar": false, "nearest_neighbours_Å": {"Ce–H": 2.31, "Ce–Cl": 2.9, "Ce–Br": 3.03}, "neighbours": {"Ce1": "3 H at 2.31 Å and 6 Cl at 2.90 Å", "Ce2": "3 H at 2.31 Å and 6 Br at 3.03 Å", "H1": "3 Ce at 2.31 Å", "H2": "3 Ce at 2.31 Å", "Br": "3 Ce at 3.03 Å", "Cl": "3 Ce at 2.90 Å"}, "lowest_mixture_of_other_formulas": [{"formula": "CeHBr2", "space_group": "P6_3/mmc", "share_of_atoms": 0.5, "formation_energy_eV_per_atom": -1.742, "structure_is_by_analogy": true}, {"formula": "CeHCl2", "space_group": "P6_3/mmc", "share_of_atoms": 0.5, "formation_energy_eV_per_atom": -2.076, "structure_is_from": "OQMD"}], "energy_above_that_mixture_meV_per_atom": 1}, "notes_on_the_results": {"notes": ["Through its 3 H and 6 Cl, Ce1 shares faces with 6 Ce. Through its 3 H and 6 Br, Ce2 shares faces with 6 Ce.", "The strongest bonds, judged by their lengths, form layers, and the shortest contact between those is Br–Cl at 3.78 Å.", "In its magnetic order, a distortion shifts atoms by up to 0.01 Å, which is averaged out in the structure that is given."]}, "run_times": {"relaxation_and_ground_state": ["The learned potential PET-MAD, first guess at the structure, which DFT may not use (8 atoms): 18 s on 4 vCPUs (AMD EPYC).", "r²SCAN+rVV10 single point, 5 runs (8 atoms, spin-polarised): from 52 s (192 k-points, light settings) to 3.8 min (400 k-points) on 4 vCPUs (Intel Xeon), summing to 9.1 min.", "r²SCAN+rVV10 single point, 7 runs (spin-polarised, light settings): from 41 s (16 atoms, 128 k-points) to 4.5 min (32 atoms, 64 k-points) on 16 vCPUs, summing to 16 min.", "r²SCAN+rVV10 relaxation, with its SCF unconverged (8 atoms, 128 k-points, spin-polarised): 46 s on 16 vCPUs (Intel Xeon).", "r²SCAN+rVV10 relaxation, 6 runs (spin-polarised): from 54 s (8 atoms, 300 k-points, 2 steps) to 12 min (32 atoms, 36 k-points, 7 steps) on 16 vCPUs (Intel Xeon), summing to 33 min.", "r²SCAN+rVV10 single point (8 atoms, 192 k-points, light settings): 8 s on 4 vCPUs (Intel Xeon).", "r²SCAN+rVV10 single point with band energies, 2 runs (32 atoms, 48 k-points, spin-polarised): 9.3 min (bands at 17 k-points) and 10 min (bands at 68 k-points) on 16 vCPUs (Intel Xeon).", "Together these used 19 vCPU-hours."]}}